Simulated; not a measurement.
{"formula": "Pb2Pa2O7", "space_group": "Cmmm", "property": "band gap", "method": {"name": "HSE06, without phonons or spin–orbit coupling, but for the values that name the coupling", "program": "dft", "known_error": "In our three tests on gaps that end in an empty f level, HSE06 without spin–orbit coupling lay 0 to 1.1 eV above the measured optical gap."}, "notes": ["HSE06's band edges were sought on its k-mesh, at points where the ground state's bands lie at or near their edges, and where its own levels pointed to a narrower gap. So a place that symmetry doesn't fix is usually taken from those bands, and is only rough.", "The change that spin–orbit coupling makes to the gap is from HSE06 made self-consistent with it.", "Coordinates of k are in the reciprocal axes of the conventional cell.", "The remaining notes are on the crystal's structure and ground state.", "Few compounds of Pa have been made, so a missing competing phase is likelier than usual."], "structure": {"cell": {"a": 7.245, "b": 8.267, "c": 5.686}, "sites": [["Pb", "4g", 0.2512, 0, 0], ["Pa", "4j", 0, 0.232, 0.5], ["O", "2c", 0.5, 0, 0.5], ["O", "4k", 0, 0, 0.2648], ["O", "8m", 0.25, 0.25, 0.2734]], "relaxed_in": "r²SCAN", "starting_structure": "a calculated one from the Alexandria database"}, "values": {"band_gap_eV": 3.21, "gap_type": "indirect", "valence_top_at": "near k = (0.67, 0, 0.5)", "conduction_bottom_at": "zone-boundary point k = (0, 1, 0)", "least_direct_gap_eV": 3.77, "least_direct_gap_at": "near k = (0.67, 0, 0.5)", "band_gap_with_spin_orbit_eV": 3.12, "least_direct_gap_with_spin_orbit_eV": 3.64}, "ground_state": {"method": "r²SCAN", "program": "dft", "energy_above_hull_meV_per_atom": 25, "band_gap_eV": 2.37, "band_gap_with_spin_orbit_eV": 2.29, "magnetic_order": "none"}, "run_times": {"this_property": ["HSE06 single point with band energies, 2 runs (11 atoms, bands at 2 k-points): 22 s (3×3×3 k-mesh) and 35 s (64 k-points) on 16 vCPUs (AMD EPYC).", "HSE06+SOC single point with band energies (11 atoms, 3×3×3 k-mesh, bands at 2 k-points): 2.4 min on 16 vCPUs (AMD EPYC).", "Together these used 54 vCPU-minutes."]}}